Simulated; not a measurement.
{"material": "amorphous SiO₂/largely crystalline HfO₂ with an oxide layer of 50% Ga and 50% Po", "family": "dipole layers between amorphous silica and largely crystalline hafnia", "design": {"dopant": "Ga", "codopant": "Po", "share": 50}, "added_cations_1e14_per_cm2": {"Ga": 3.63, "Po": 3.63}, "method": "Learned potentials made this structure. NEP89 quenched the two films, and PET-MAD relaxed them, and then, with every mass set to 25 u, melted the middle of the stack at 5000 K, held it at 3200 K for 4.5 ps, cooled it to 1400 K in 9 ps and then to 100 K, and relaxed it. r²SCAN at 500 eV (PAW, Γ point, dipole correction) then relaxed it for up to 12 steps, towards 0.12 eV/Å. Atoms tagged 0 stayed where the potentials put them, and those tagged 2 moved as one body. The undoped stacks' and crystalline oxides' values were calculated beforehand in the DFT code, with the same PAW files. A threshold shift is the vacuum step of a blank, which is the same stack with a layer of HfO₂, less this stack's.", "check_against_measurements": "This method missed its check: for six elements, differences between mean shifts were 0.32 V off, where 0.25 was allowed and predicting no change gives 0.44. That supports a large change's direction, and not its size. The other quantities are unchecked. No measured shift was compared for Ga. No measured shift was compared for Po.", "limits": "There is no silicon channel, gate metal or fixed charge, and the layer was put at the interface by hand. The potentials have no explicit long-range electrostatics. PET-MAD's energies favour large dipoles more than r²SCAN's do, so it probably exaggerates differences between layers. The slab's free faces can set its gap. The melt's height is fixed by an assumed volume for each oxide, which the added thickness mostly repeats.", "note": "This is one small glass. Its step scatters from glass to glass by 0.6 to 1.2 V, depending on the layer, so only the mean of many is a prediction. A state's shares are as the DFT code divides it among the atoms, and another division would give other shares.", "zero_of_the_shifts": "The blank only adds HfO₂ to HfO₂, which should shift nothing, yet its vacuum step lies 0.26 ± 0.05 V from that of the stack with no layer, for an unknown cause. So the zero of these shifts is unsure by about that much, and those from the blank were mostly more negative than the measured ones.", "threshold_shift_of_all_cells_V": {"mean": -0.516, "standard_error": 0.066, "cells": 127, "mean_from_the_stack_with_no_layer": -0.252}, "r2SCAN": {"vacuum_step_hafnia_less_silica_eV": -1.683, "slab_gap_eV": 3.862, "highest_filled_state_shares": {"Si": 0.0, "O": 0.94, "Hf": 0.04, "Po": 0.01, "Ga": 0.0}, "lowest_empty_state_shares": {"Si": 0.01, "O": 0.47, "Hf": 0.12, "Po": 0.36, "Ga": 0.04}, "threshold_shift_V": 0.29, "largest_force_left_eV_per_angstrom": 0.301, "dopants": {"Ga": {"effective_coordination_number": 4.11, "oxygen_bond_angstrom": 1.856, "share_of_its_oxygens_on_Si": 0.06, "share_of_its_oxygens_on_Hf": 0.75}, "Po": {"effective_coordination_number": 3.8, "oxygen_bond_angstrom": 2.071, "share_of_its_oxygens_on_Si": 0.25, "share_of_its_oxygens_on_Hf": 0.56}}, "Si_O_Si_bridges": 45, "oxygens_on_one_Si": 6, "O_O_bonds": 0}, "structure_from_the_learned_potentials": {"cell_angstrom": [10.5, 10.5, 29.0], "elements": "Si O O O O O O O O O Si Si O Si O O O O O Si O O Si Si Si O O Si O O O O O Si Si Si Si O O O Si O Si O O Si O Si O O O O O O O Si Si O O Si O Si Si O O Si O O O O O Si Hf Hf O Hf Hf O O O Hf O Hf O O O O O O O O O O O Hf Hf O O O O O O O O O O O Hf O O O Hf O Hf Hf O Hf O O Hf O Hf Hf O O Hf O O Hf O O Hf Hf O Hf O O O Hf O Hf O O Hf Po Ga O O Po Po O O O Ga O O Po Ga O O O Ga O O O O", "tags": "0100100000001111101000011001101000111101010101101010101100100110000111101112121222122222222111221122211212211212121112121222111221112121111212211111111111111111111111", "positions_angstrom": [[1.001, 0.464, 6.296], [10.072, 9.129, 15.548], [0.733, 9.462, 5.67], [10.414, 1.648, 5.955], [2.764, 9.315, 11.992], [9.079, 9.995, 8.633], [3.467, 5.588, 7.508], [7.79, 6.24, 5.308], [2.524, 7.428, 5.683], [0.857, 7.606, 7.621], [3.625, 1.691, 6.76], [9.263, 5.832, 5.891], [3.903, 10.496, 16.285], [4.306, 9.681, 11.664], [6.417, 2.714, 12.177], [4.82, 8.132, 14.893], [7.605, 6.742, 11.477], [1.061, 4.887, 7.858], [0.661, 9.564, 10.318], [0.24, 6.236, 8.251], [2.949, 3.075, 7.246], [9.174, 3.035, 7.988], [0.988, 7.881, 6.019], [8.924, 5.816, 10.775], [2.606, 4.17, 11.356], [4.939, 6.402, 5.36], [7.831, 2.153, 5.93], [0.228, 2.1, 11.436], [10.185, 6.365, 9.83], [4.55, 7.909, 7.44], [4.964, 1.937, 10.075], [6.599, 3.22, 7.988], [0.977, 0.293, 7.902], [2.572, 4.368, 8.121], [7.831, 2.045, 11.653], [0.016, 0.07, 9.194], [0.814, 8.947, 14.547], [7.432, 9.036, 10.46], [10.41, 6.859, 5.298], [5.395, 8.482, 12.035], [3.802, 6.824, 6.475], [7.798, 2.205, 10.056], [9.294, 2.764, 6.364], [8.121, 4.748, 9.824], [5.089, 1.95, 6.092], [6.479, 7.84, 10.983], [2.864, 4.298, 9.718], [7.906, 3.385, 8.965], [1.185, 3.366, 11.418], [3.947, 0.714, 7.993], [4.571, 0.666, 12.284], [9.305, 6.053, 7.515], [10.419, 1.502, 9.953], [6.349, 5.993, 7.47], [2.492, 5.469, 12.276], [4.945, 2.147, 11.687], [7.565, 9.588, 8.964], [6.233, 4.165, 5.533], [0.354, 9.003, 12.962], [6.339, 5.727, 5.863], [6.504, 0.295, 8.738], [4.986, 0.584, 9.196], [1.216, 9.803, 11.836], [2.498, 0.951, 5.848], [7.126, 8.416, 7.945], [6.422, 2.822, 6.401], [9.533, 4.225, 5.638], [9.408, 5.372, 12.237], [5.673, 7.151, 9.757], [3.786, 3.211, 12.001], [4.461, 9.822, 10.056], [5.906, 7.376, 8.175], [2.031, 2.63, 19.54], [0.416, 5.207, 18.138], [1.015, 0.889, 12.195], [8.952, 6.815, 23.273], [5.399, 7.889, 19.619], [1.949, 8.069, 21.689], [3.693, 9.191, 20.047], [1.952, 0.095, 21.883], [3.701, 9.482, 22.172], [5.451, 8.07, 21.69], [4.759, 6.265, 15.148], [0.204, 5.665, 23.696], [3.701, 2.858, 23.644], [8.952, 5.343, 21.887], [0.202, 8.105, 23.645], [5.45, 2.819, 21.687], [7.197, 2.857, 23.643], [7.201, 8.108, 23.648], [3.703, 0.418, 23.697], [5.126, 6.077, 17.117], [3.643, 3.99, 20.078], [7.195, 9.116, 20.03], [3.702, 4.23, 22.172], [0.202, 9.48, 22.175], [0.455, 1.365, 19.767], [1.729, 10.271, 14.783], [0.202, 2.857, 23.641], [7.2, 0.418, 23.702], [1.952, 2.82, 21.687], [6.922, 6.555, 19.37], [0.344, 5.381, 16.174], [3.702, 5.668, 23.699], [9.028, 6.025, 18.222], [8.951, 8.07, 21.69], [5.453, 0.094, 21.883], [9.152, 2.4, 19.492], [5.594, 0.978, 18.131], [5.45, 5.344, 21.884], [0.222, 3.902, 19.949], [7.201, 9.48, 22.177], [0.723, 2.638, 15.306], [1.953, 6.815, 23.271], [5.528, 2.401, 19.582], [5.295, 3.779, 18.166], [7.291, 10.316, 18.35], [8.95, 0.093, 21.888], [3.826, 6.652, 19.728], [5.452, 1.565, 23.271], [2.175, 1.348, 17.599], [8.951, 1.566, 23.272], [5.451, 6.815, 23.273], [7.2, 5.669, 23.697], [3.686, 1.422, 19.739], [3.726, 10.439, 18.298], [7.352, 1.407, 19.784], [0.202, 0.418, 23.698], [1.953, 1.567, 23.27], [9.318, 3.427, 17.696], [0.048, 9.088, 20.06], [1.955, 7.823, 19.547], [7.2, 4.231, 22.172], [5.33, 9.01, 18.022], [0.202, 4.231, 22.171], [2.088, 3.936, 18.009], [3.069, 5.2, 15.183], [7.218, 9.592, 16.299], [8.98, 7.543, 19.645], [1.954, 5.345, 21.88], [7.979, 5.623, 13.756], [3.698, 8.109, 23.642], [8.951, 2.819, 21.688], [3.679, 5.177, 18.343], [7.208, 4.985, 17.987], [0.258, 10.342, 18.685], [9.315, 2.578, 12.12], [6.041, 0.39, 14.388], [2.428, 1.506, 15.548], [1.289, 5.538, 14.32], [8.62, 4.275, 14.907], [8.799, 8.63, 18.018], [9.167, 0.675, 18.195], [5.382, 9.67, 15.597], [2.072, 6.477, 18.006], [8.125, 7.103, 15.001], [7.994, 0.083, 14.248], [9.506, 3.008, 15.835], [0.299, 6.626, 19.763], [7.819, 0.533, 12.184], [1.623, 7.544, 14.718], [8.629, 8.265, 16.239], [6.035, 5.419, 13.967], [1.812, 9.388, 18.233], [7.405, 3.916, 19.794], [8.405, 1.598, 15.463]]}, "structure_after_r2SCAN": {"cell_angstrom": [10.5, 10.5, 29.0], "elements": "Si O O O O O O O O O Si Si O Si O O O O O Si O O Si Si Si O O Si O O O O O Si Si Si Si O O O Si O Si O O Si O Si O O O O O O O Si Si O O Si O Si Si O O Si O O O O O Si Hf Hf O Hf Hf O O O Hf O Hf O O O O O O O O O O O Hf Hf O O O O O O O O O O O Hf O O O Hf O Hf Hf O Hf O O Hf O Hf Hf O O Hf O O Hf O O Hf Hf O Hf O O O Hf O Hf O O Hf Po Ga O O Po Po O O O Ga O O Po Ga O O O Ga O O O O", "tags": "0100100000001111101000011001101000111101010101101010101100100110000111101112121222122222222111221122211212211212121112121222111221112121111212211111111111111111111111", "positions_angstrom": [[1.001, 0.464, 6.296], [10.498, 8.762, 15.49], [0.733, 9.462, 5.67], [10.414, 1.648, 5.955], [2.811, 9.164, 11.866], [9.079, 9.995, 8.633], [3.467, 5.588, 7.508], [7.79, 6.24, 5.308], [2.524, 7.428, 5.683], [0.857, 7.606, 7.621], [3.625, 1.691, 6.76], [9.263, 5.832, 5.891], [4.436, 9.913, 16.216], [4.354, 9.561, 11.628], [6.536, 2.39, 12.274], [5.186, 7.47, 14.964], [7.732, 6.748, 11.392], [1.061, 4.887, 7.858], [0.666, 9.448, 10.262], [0.24, 6.236, 8.251], [2.949, 3.075, 7.246], [9.174, 3.035, 7.988], [0.988, 7.881, 6.019], [8.941, 5.784, 10.726], [2.717, 3.998, 11.328], [4.939, 6.402, 5.36], [7.831, 2.153, 5.93], [0.298, 1.922, 11.516], [10.215, 6.354, 9.824], [4.55, 7.909, 7.44], [5.002, 1.859, 10.118], [6.599, 3.22, 7.988], [0.977, 0.293, 7.902], [2.572, 4.368, 8.121], [7.963, 1.871, 11.651], [0.031, 0.017, 9.188], [1.164, 8.488, 14.422], [7.392, 9.024, 10.446], [10.41, 6.859, 5.298], [5.416, 8.357, 12.007], [3.802, 6.824, 6.475], [7.856, 2.222, 10.089], [9.294, 2.764, 6.364], [8.098, 4.769, 9.764], [5.089, 1.95, 6.092], [6.528, 7.762, 10.958], [2.87, 4.172, 9.705], [7.906, 3.385, 8.965], [1.369, 3.099, 11.566], [3.947, 0.714, 7.993], [4.578, 0.535, 12.32], [9.305, 6.053, 7.515], [10.474, 1.422, 10.007], [6.349, 5.993, 7.47], [2.547, 5.326, 12.192], [5.033, 1.998, 11.728], [7.565, 9.588, 8.964], [6.233, 4.165, 5.533], [0.536, 8.642, 12.894], [6.339, 5.727, 5.863], [6.504, 0.295, 8.738], [4.989, 0.547, 9.185], [1.255, 9.59, 11.776], [2.498, 0.951, 5.848], [7.126, 8.416, 7.945], [6.422, 2.822, 6.401], [9.533, 4.225, 5.638], [9.484, 5.142, 12.094], [5.695, 7.091, 9.746], [3.953, 3.151, 12.022], [4.509, 9.762, 10.03], [5.906, 7.376, 8.175], [2.573, 1.644, 19.422], [1.058, 4.281, 18.014], [0.944, 0.624, 12.264], [9.574, 5.799, 23.135], [6.032, 6.892, 19.491], [2.571, 7.053, 21.55], [4.322, 8.195, 19.93], [2.574, -0.921, 21.745], [4.323, 8.466, 22.034], [6.073, 7.054, 21.552], [5.111, 5.603, 15.1], [0.826, 4.649, 23.558], [4.323, 1.842, 23.505], [9.574, 4.327, 21.748], [0.824, 7.089, 23.507], [6.072, 1.803, 21.549], [7.819, 1.841, 23.504], [7.823, 7.092, 23.51], [4.325, -0.598, 23.559], [5.604, 5.177, 16.977], [4.264, 2.961, 19.939], [7.811, 8.142, 19.916], [4.324, 3.214, 22.034], [0.824, 8.464, 22.036], [0.999, 0.383, 19.789], [2.273, 9.661, 14.62], [0.824, 1.841, 23.503], [7.822, -0.598, 23.563], [2.574, 1.804, 21.549], [7.555, 5.585, 19.286], [0.879, 4.489, 16.071], [4.324, 4.652, 23.561], [9.658, 5.052, 18.138], [9.573, 7.054, 21.552], [6.075, -0.922, 21.744], [9.709, 1.391, 19.404], [6.196, 0.042, 18.034], [6.072, 4.328, 21.745], [0.832, 2.927, 19.76], [7.823, 8.464, 22.038], [0.978, 1.714, 15.206], [2.575, 5.799, 23.132], [6.098, 1.468, 19.438], [5.915, 2.814, 17.992], [7.864, 9.389, 18.257], [9.572, -0.923, 21.749], [4.454, 5.653, 19.616], [6.074, 0.549, 23.132], [2.309, 0.321, 17.58], [9.573, 0.55, 23.134], [6.073, 5.799, 23.134], [7.822, 4.653, 23.558], [4.23, 0.439, 19.52], [4.355, 9.437, 18.165], [7.932, 0.423, 19.699], [0.824, -0.598, 23.559], [2.575, 0.551, 23.132], [9.647, 2.472, 17.602], [0.657, 8.142, 19.843], [2.592, 6.839, 19.414], [7.822, 3.215, 22.034], [5.943, 8.079, 17.922], [0.824, 3.215, 22.033], [2.731, 2.912, 17.807], [3.398, 4.631, 14.853], [7.687, 9.003, 16.105], [9.588, 6.63, 19.469], [2.576, 4.329, 21.742], [8.37, 4.959, 13.786], [4.32, 7.093, 23.504], [9.573, 1.803, 21.55], [4.319, 4.178, 18.23], [7.891, 4.004, 17.889], [0.969, 9.481, 18.503], [9.402, 2.489, 12.197], [6.421, -0.422, 14.012], [2.737, 0.835, 15.632], [1.578, 5.083, 14.173], [8.916, 3.743, 15.167], [9.18, 7.652, 17.814], [9.771, -0.289, 18.087], [5.858, 9.059, 15.414], [2.708, 5.484, 17.878], [8.789, 6.57, 14.723], [8.386, -0.487, 13.913], [9.825, 2.259, 15.71], [0.925, 5.682, 19.626], [8.184, 0.325, 12.013], [1.861, 7.033, 14.605], [9.095, 7.731, 16.015], [6.445, 4.921, 13.879], [2.494, 8.371, 18.087], [7.968, 2.929, 19.705], [8.563, 1.111, 15.028]]}, "run_times": ["melt and quench of 2 cells with the learned potential PET-MAD, 64 runs (166 atoms): 2,006 to 6,921 s each on 4 vCPUs (AMD EPYC, Intel Xeon).", "r²SCAN relaxation, 128 runs (166 atoms): 451 to 1,874 s each on 16 vCPUs (AMD EPYC, Intel Xeon).", "HSE06 single point, 4 runs (166 atoms): 658 to 1,834 s each on 16 vCPUs (AMD EPYC, Intel Xeon)."]}